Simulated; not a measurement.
{"formula": "RhPd2Bi4", "space_group": "C2/m", "property": "orbital make-up of the electronic states", "method": {"name": "r²SCAN, with Löwdin's projections of the states", "program": "our DFT code", "known_error": "In our tests on 61 crystals, our DFT code and VASP agreed within 0.05 eV on a centre and 1 point on a share nine times in ten, but another choice of orbitals often changes a share by 10 to 60% of itself, and typically moves a centre by 0.1 eV, or by 0.3 for an early metal's d and 0.7 for a metal's p."}, "notes": ["Our DFT code projects the states on free atoms' orbitals, made orthogonal by Löwdin's method, and our own script averages over energy, so counts and shares are approximate.", "A shell's centre is the mean energy of the middle 80% of its filled states, over all its element's atoms, and its marks are the means around their 10% and 90% points. Its count includes its share of the bonds, so a formally empty shell has one too.", "Energies are from the Fermi level, and states are counted down to −12 eV, or −17 for Bi 6s and Bi 6p. A shell may have gaps between its marks, so its centre is a mean and needn't be a level. Weight in a distant band can pull a mark far out, and the centre too.", "Densities of states are of both spins, and are converged to about 5%, except beside narrow peaks and in dips. Those at the Fermi level are averaged over about 0.1 eV, so beside a steep edge they take in its tail.", "The rest of the states lies in shells that aren't named, such as most elements' outer s, or in no orbital, as between the atoms. Most metals' empty p shells aren't projected on, so their neighbours' counts and shares take in part of that weight.", "These states are calculated without spin–orbit coupling, which would split Bi 6p."], "values": {"filled_shells": {"Rh 4d": {"electrons_per_atom": 8.5, "centre_eV": -2.47, "lower_mark_eV": -4.4, "upper_mark_eV": -1.0}, "Pd 4d": {"electrons_per_atom": 9.3, "centre_eV": -3.29, "lower_mark_eV": -4.5, "upper_mark_eV": -1.9}, "Bi 6s": {"electrons_per_atom": 1.8, "centre_eV": -11.12, "lower_mark_eV": -12.2, "upper_mark_eV": -6.1}, "Bi 6p": {"electrons_per_atom": 3.1, "centre_eV": -3.1, "lower_mark_eV": -5.3, "upper_mark_eV": -0.7}}, "states_at_the_fermi_level_per_eV_per_atom": 0.45, "mean_states_per_eV_per_atom_in_ranges_from_the_fermi_level": {"−1.5 to 0 eV": 0.58, "−0.3 to 0 eV": 0.44, "0 to 0.3 eV": 0.45, "0 to 1.5 eV": 0.45}, "shares_at_the_fermi_level_percent": {"Bi 6p": 56, "Rh 4d": 18, "Pd 4d": 14, "Bi 6s": 6, "the rest": 5}, "states_at_the_fermi_level_per_eV_per_atom_of_its_element": {"Rh 4d": 0.57, "Pd 4d": 0.22, "Bi 6s": 0.046, "Bi 6p": 0.44}}, "structure": {"cell": {"a": 13.301, "b": 4.155, "c": 7.041, "beta": 120.41}, "sites": [["Rh", "2a", 0, 0, 0], ["Pd", "4i", 0.2556, 0, 0.2726], ["Bi", "4i", 0.113, 0, 0.4559], ["Bi", "4i", 0.3748, 0, 0.0365]], "relaxed_in": "r²SCAN", "starting_structure": "a calculated one from the Alexandria database"}, "ground_state": {"method": "r²SCAN", "program": "our DFT code", "energy_above_hull_meV_per_atom": 35, "magnetic_order": "none"}, "notes_on_the_results": {"notes": ["Within 1.5 eV of the Fermi level the density of states, per eV and atom and averaged over about 0.1 eV, is highest (0.80) at the lower end of that range. Within 1.5 eV of the Fermi level it is lowest (0.38) at the upper end of that range."]}, "run_times": {"this_property": ["Our DFT code, r²SCAN single point with density of states (7 atoms, 486 k-points, 3,179-point k-mesh for the density of states): 48 s on 16 vCPUs (AMD EPYC)."]}}